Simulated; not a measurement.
{"formula": "C8H6Br2CuN2", "space_group": "C2/m", "property": "Bader charges", "method": {"name": "r²SCAN+rVV10, with Bader's analysis of the density", "program": "our DFT code", "known_error": "In our tests on over 100 crystals, our DFT code's and VASP's mean charges of an element differed by 0.01 e in the median, and by about 0.3 e at most, in perchlorates, where our DFT code's match a calculation with all the electrons."}, "notes": ["Sites are numbered by element in the order of the structure's list, and are given only where an element's atoms differ by 0.05 e or more.", "A Bader charge is not an oxidation state: in a salt it's usually smaller, and in an alloy it also counts how the atoms share the space.", "Our own script averages the atoms' charges, and gives any maximum of the density on a bond between two like atoms of a non-metal or metalloid to those atoms.", "The remaining notes are on the crystal's structure and ground state.", "r²SCAN binds monovalent Cu in halides too weakly against divalent Cu and the metal, by 0.3 to 0.5 eV for each Cu atom in our tests against measurement. So it makes the real CuCl, CuBr and CuI unstable, and halides with less Cu too stable.", "Without a U, the gap in r²SCAN+rVV10 of a compound with moments on an open d shell can be several times too narrow.", "r²SCAN+rVV10 can choose the wrong magnetic order, or give one to a crystal that really has none."], "values": {"mean_charges_e": {"Cu": 0.93, "C": 0.26, "N": -1.28, "H": 0.11, "Br": -0.56}, "charges_of_unlike_sites_e": {"C1": 0.48, "C2": 0.0, "C3": 0.58, "C4": -0.02, "H1": 0.06, "H2": 0.15, "H3": 0.11}, "mean_basin_volumes_Å3": {"Cu": 11.8, "C": 9.8, "N": 12.2, "H": 5.5, "Br": 35.2}}, "structure": {"cell": {"a": 12.794, "b": 6.91, "c": 10.337, "beta": 107.45}, "sites": [["Cu", "4i", 0.0418, 0, 0.3399], ["C", "8j", 0.023, 0.3962, 0.7797], ["C", "8j", 0.0862, 0.2977, 0.8954], ["C", "8j", 0.1044, 0.3982, 0.4304], ["C", "8j", 0.1461, 0.3984, 0.0074], ["N", "8j", 0.0402, 0.2966, 0.3301], ["H", "8j", 0.0846, 0.1412, 0.8956], ["H", "8j", 0.1568, 0.3217, 0.5171], ["H", "8j", 0.1923, 0.3206, 0.0974], ["Br", "4i", 0.1412, 0, 0.6323], ["Br", "4i", 0.1923, 0, 0.2482]], "relaxed_in": "r²SCAN+rVV10", "starting_structure": "a measured one from the Crystallography Open Database"}, "ground_state": {"method": "r²SCAN+rVV10", "program": "our DFT code", "energy_above_hull_meV_per_atom": 248, "magnetic_order": "antiferromagnetic"}, "run_times": {"this_property": ["Our DFT code, r²SCAN+rVV10 single point with Bader charges (76 atoms, 60 k-points, spin-polarised): 2.6 min on 16 vCPUs (AMD EPYC)."]}}